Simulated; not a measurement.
{"formula": "Nb3Cl8", "space_group": "P-3m1", "property": "relaxed structure and formation energy", "method": {"name": "r²SCAN+rVV10", "program": "dft", "known_error": "On layered crystals in our tests, it missed measured formation enthalpies by 0.08 eV per atom and volumes by 1.9% on average. Its competing phases and elements may have used any of our builds. Put on one zero, their energies agreed within 0.13 meV per atom in nine of ten, but about one magnetic run in fifty ended in another state."}, "notes": ["A learned potential took the relaxation's first steps, and DFT finished it. No distortion of lower symmetry was looked for, except any that an order of spins or orbitals brings, so the crystal may be unstable against one.", "The hull is built from a list of measured and predicted phases of these elements, in the same method. Most of those were relaxed by a learned potential and then loosely by DFT, which in a few left the potential's cell as it was.", "In our tests the cohesive energies of 22 transition metals missed by 0.4 eV per atom on average, and a compound carries its elements' errors in proportion.", "A label such as Cl1 counts that element's sites, in the structure's order.", "The formation energy is relative to bcc Nb and Cl₂ molecules.", "r²SCAN+rVV10 can choose the wrong magnetic order, or give one to a crystal that really has none."], "caution": "Some of these results are doubtful; see the notes after them.", "values": {"formation_energy_eV_per_atom": -1.655, "energy_above_hull_meV_per_atom": 0, "cohesive_energy_eV_per_atom": 4.46, "band_gap_eV": 0.5, "gap_is_direct": false, "least_direct_gap_eV": 0.7, "density_g_per_cm3": 3.87, "volume_Å3_per_atom": 21.93, "magnetic_order": "antiferromagnetic", "kind_of_order_is_decided_in_this_method": false, "net_moment_μB_per_formula_unit": 0.0, "dimensions_of_bonding": 2, "is_polar": false, "nearest_neighbours_Å": {"Nb–Cl": 2.43}, "neighbours": {"Nb": "6 Cl at 2.43 to 2.65 Å and 2 Nb at 2.79 Å [NbCl₆ octahedron, angles 80 to 109°]", "Cl1": "3 Nb at 2.44 Å", "Cl2": "3 Nb at 2.65 Å", "Cl3": "2 Nb at 2.53 Å (102° apart)", "Cl4": "2 Nb at 2.43 Å (70° apart)"}, "lowest_mixture_of_other_formulas": [{"formula": "Nb3Cl7", "space_group": "Cmce", "share_of_atoms": 0.727, "formation_energy_eV_per_atom": -1.604, "structure_is_from": "the Materials Project"}, {"formula": "NbCl4", "space_group": "C2/m", "share_of_atoms": 0.273, "formation_energy_eV_per_atom": -1.619, "structure_is_from": "the Materials Project"}], "energy_above_that_mixture_meV_per_atom": -47}, "measured": ["Measured: density 3.87 g/cm³ (hexagonal, X-ray density).", "Measured: density 3.87 g/cm³ (single crystal, X-ray density, Weissenberg X-ray diffraction).", "Measured: formation enthalpy -1610 kJ/mol (Nb3Cl8 type).", "Measured: optical gap 1.12 eV (100 nm, optical absorption peak)."], "structure": {"cell": {"a": 6.74, "c": 12.266}, "sites": [["Nb", "6i", 0.4714, 0.5286, 0.2465], ["Cl", "2d", "1/3", "2/3", 0.0971], ["Cl", "2d", "1/3", "2/3", 0.6437], ["Cl", "6i", 0.1643, 0.8357, 0.8636], ["Cl", "6i", 0.168, 0.832, 0.3804]], "relaxed_in": "r²SCAN+rVV10", "before_relaxation": {"source": "a calculated one from the Materials Project", "space_group": "P-3m1", "cell": {"a": 6.801, "c": 12.768}, "sites": [["Nb", "6i", 0.4711, 0.5289, 0.2458], ["Cl", "2d", "1/3", "2/3", 0.1008], ["Cl", "2d", "1/3", "2/3", 0.6485], ["Cl", "6i", 0.165, 0.835, 0.8603], ["Cl", "6i", 0.1684, 0.8316, 0.3752]]}}, "notes_on_the_results": {"notes": ["Through its 6 Cl, Nb shares edges with 4 Nb.", "The strongest bonds, judged by their lengths, form layers, and the shortest contact between those is Cl–Cl at 3.48 Å.", "Another structure of this formula, one built by analogy with a form of Nb₃Br₈, in space group R-3m, is level with the crystal, and has nearly the same volume.", "The magnetic order is undecided, since the lowest states are too close to rank with confidence.", "The gap depends on the order: in r²SCAN+rVV10 and on the same k-points, another state, with a net moment of 1.0 μB per formula unit, has a gap that is 0.12 eV narrower.", "The band gap is indirect, from A to M. The least direct gap lies at K.", "In r²SCAN+rVV10, a gap as narrow as this crystal's is often half the real one, or less."]}, "run_times": {"relaxation_and_ground_state": ["r²SCAN+rVV10 single point, 18 runs: from 5 s (22 atoms, 75 k-points, light settings) to 31 s (44 atoms, 36 k-points, spin-polarised, light settings) on 16 vCPUs (AMD EPYC), summing to 4.9 min.", "r²SCAN+rVV10 relaxation, 3 runs (22 atoms, spin-polarised): from 19 s (75 k-points, 6 steps) to 26 s (108 k-points, 2 steps) on 16 vCPUs (AMD EPYC), summing to 64 s.", "r²SCAN+rVV10 single point with band energies, 2 runs (22 atoms, 108 k-points, spin-polarised): 32 s (bands at 28 k-points) and 39 s (bands at 39 k-points) on 16 vCPUs (AMD EPYC).", "Together these used 1.9 vCPU-hours."]}}